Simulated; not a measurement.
{"formula": "FeTe2O5", "space_group": "Pna2_1", "property": "a calculation that gave no result", "of": {"calculation": "the dielectric response"}, "method": {"name": "the dielectric response, for the crystal as relaxed in r²SCAN+U (U = 2.5 eV on Fe)", "program": "dft"}, "notes": ["Perturbation theory here doesn't take r²SCAN+U with spin. So this calculation moves atoms for the vibrations and the Born charges, and takes the electronic permittivity from HSE06, or failing that from PBEsol. It also repeats the whole in PBEsol, for comparison.", "The remaining notes are on the crystal's structure and ground state.", "In our tests on oxides, the gap in r²SCAN with a U missed measured ones by 0.5 eV on average, and was about as often too wide as too narrow.", "r²SCAN+U can choose the wrong magnetic order, or give one to a crystal that really has none.", "With a U, an order of the d orbitals can distort a crystal far more than it really does."], "structure": {"cell": {"a": 6.105, "b": 10.836, "c": 7.277}, "sites": [["Fe", "4a", 0.2485, 0.1936, 0], ["Te", "4a", 0.0116, 0.4059, 0.363], ["Te", "4a", 0.0143, 0.9046, 0.1297], ["O", "4a", 0.0533, 0.3199, 0.1428], ["O", "4a", 0.0536, 0.8181, 0.3475], ["O", "4a", 0.1792, 0.545, 0.3065], ["O", "4a", 0.1861, 0.0422, 0.1897], ["O", "4a", 0.2488, 0.815, 0.9935]], "relaxed_in": "r²SCAN+U (U = 2.5 eV on Fe)", "starting_structure": "a calculated one from the Alexandria database"}, "ground_state": {"method": "r²SCAN+U", "program": "dft", "energy_above_hull_meV_per_atom": 23, "magnetic_order": "antiferromagnetic"}, "notes_on_the_results": {"notes": ["It was stopped before it finished.", "The remaining notes are on the crystal's structure and ground state.", "The crystal's relaxation began in space group Pbcn with 32 atoms in the primitive cell, and didn't keep that symmetry."]}, "run_times": {"this_calculation": ["r²SCAN+U finite-difference Γ-point phonons with their ground state, unfinished (32 atoms, 36 k-points, spin-polarised): 5.0 h on 16 vCPUs (Intel Xeon)."]}}